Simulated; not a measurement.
{"formula": "Co6Si2B", "space_group": "P-62m", "property": "relaxed structure and formation energy", "method": {"name": "r²SCAN", "program": "dft", "known_error": "On magnetic metals in our tests, it missed measured formation enthalpies by 0.08 eV per atom and volumes by 2% on average. Its competing phases and elements may have used one too. Put on one zero, their energies agreed within 0.13 meV per atom in nine of ten, but about one magnetic run in fifty ended in another state."}, "notes": ["A learned potential took the relaxation's first steps, and DFT finished it. No distortion of lower symmetry was looked for, except any that an order of spins or orbitals brings, so the crystal may be unstable against one.", "The hull is built from a list of measured and predicted phases of these elements, in the same method. Most of those were relaxed by a learned potential and then loosely by DFT, which in a few left the potential's cell as it was.", "In our tests the cohesive energies of 22 transition metals missed by 0.4 eV per atom on average, and a compound carries its elements' errors in proportion.", "The states at the Fermi level are averaged over about 0.1 eV.", "A label such as Co1 counts that element's sites, in the structure's order.", "Our list of phases has no other structure of this formula, so none was compared.", "r²SCAN puts the magnetic metals Cr, Fe and Co too low in energy beside many of their compounds, so one that has been made can seem unstable, most of all where that element is among its competing phases. In our tests, the formation energies of CoSb, Co₂P, Zr₂Co, HfCo₂, FeGe, FeSi and Cr₃Si lay about 0.1 to 0.2 eV per atom above measured ones, but those of Pt's alloys with Cr or Fe (CrPt₃, FePt, FePt₃ and Fe₃Pt) lay about as far below.", "r²SCAN can give a metal moments that are too large, or that the real one lacks, and can choose the wrong order."], "caution": "Some of these results are doubtful; see the notes after them.", "values": {"formation_energy_eV_per_atom": -0.239, "energy_above_hull_meV_per_atom": 44, "cohesive_energy_eV_per_atom": 5.11, "band_gap_eV": 0.0, "states_at_fermi_level_per_eV_per_atom": 0.49, "unenhanced_sommerfeld_coefficient_mJ_per_K2_per_mol_of_atoms": 1.17, "density_g_per_cm3": 7.73, "volume_Å3_per_atom": 10.04, "magnetic_order": "antiferromagnetic", "kind_of_order_is_decided_in_this_method": true, "net_moment_μB_per_formula_unit": 0.0, "dimensions_of_bonding": 3, "is_polar": false, "nearest_neighbours_Å": {"Co–B": 2.03, "Co–Si": 2.34}, "neighbours": {"Co1": "2 B at 2.03 Å (84° apart), 2 Si at 2.40 Å and 10 Co at 2.53 to 2.71 Å", "Co2": "4 Si at 2.34 Å, 1 B at 2.44 Å and 8 Co (4 at 2.53, 2 at 2.63 and 2 at 2.71 Å)", "Si": "9 Co (6 at 2.34 and 3 at 2.40 Å) and 2 Si at 2.71 Å", "B": "9 Co (6 at 2.03 and 3 at 2.44 Å)"}, "lowest_mixture_of_other_formulas": [{"formula": "Co19Si8B4", "space_group": "C2", "share_of_atoms": 0.861, "formation_energy_eV_per_atom": -0.329, "structure_is_from": "the Materials Project"}, {"formula": "Co", "share_of_atoms": 0.139}], "energy_above_that_mixture_meV_per_atom": 44}, "structure": {"cell": {"a": 6.212, "c": 2.705}, "sites": [["Co", "3f", 0.244, 0, 0], ["Co", "3g", 0.6073, 0, 0.5], ["Si", "2c", "1/3", "2/3", 0], ["B", "1b", 0, 0, 0.5]], "relaxed_in": "r²SCAN", "before_relaxation": {"source": "a calculated one from the Alexandria database", "space_group": "P-62m", "cell": {"a": 6.296, "c": 2.66}, "sites": [["Co", "3f", 0.2448, 0, 0], ["Co", "3g", 0.6083, 0, 0.5], ["Si", "2c", "1/3", "2/3", 0], ["B", "1b", 0, 0, 0.5]]}}, "notes_on_the_results": {"notes": ["The formation energy is relative to ferromagnetic fcc Co (lower in r²SCAN than its usual form), diamond Si and α-rhombohedral B.", "The relaxed crystal is itself among the listed phases, one built by analogy with a form of Ni₆Si₂B.", "In its magnetic order, a distortion strains the crystal by up to 1.3% and shifts atoms by up to 0.09 Å, which is averaged out in the structure that is given."]}, "run_times": {"relaxation_and_ground_state": ["The learned potential PET-OMat, first guess at the structure, which DFT may not use (9 atoms): 12 s on 4 vCPUs (AMD EPYC).", "r²SCAN single point, 7 runs (9 atoms): from 10 s (735 k-points, light settings) to 38 s (1,152 k-points, spin-polarised) on 4 vCPUs, summing to 2.5 min.", "r²SCAN single point, 8 runs (spin-polarised): from 11 s (9 atoms, 735 k-points, light settings) to 41 s (18 atoms, 512 k-points, light settings) on 16 vCPUs (AMD EPYC), summing to 3.3 min.", "r²SCAN relaxation, 3 runs (spin-polarised): from 16 s (9 atoms, 504 k-points, 7 steps) to 34 s (18 atoms, 210 k-points, 7 steps) on 16 vCPUs (AMD EPYC), summing to 72 s.", "r²SCAN single point (9 atoms, 735 k-points, spin-polarised, light settings): 3.6 min on 4 vCPUs (Intel Xeon).", "r²SCAN single point (18 atoms, 360 k-points, spin-polarised, light settings): 3.9 min on 32 vCPUs (AMD EPYC).", "r²SCAN single point (18 atoms, 392 k-points, spin-polarised, light settings): 81 s on 16 vCPUs (AMD EPYC).", "r²SCAN relaxation, with its SCF unconverged (18 atoms, 252 k-points, spin-polarised): 4.0 min on 16 vCPUs (AMD EPYC).", "r²SCAN relaxation (18 atoms, 252 k-points, spin-polarised, 8 steps): 12 min on 32 vCPUs (AMD EPYC).", "r²SCAN single point with band energies (18 atoms, 576 k-points, bands at 240 k-points, spin-polarised): 84 s on 16 vCPUs (AMD EPYC).", "Together these used 12 vCPU-hours."]}}